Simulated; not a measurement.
{"formula": "Ca4Au3Sn", "space_group": "Pmm2", "property": "plasma frequency and Fermi velocity", "method": {"name": "r²SCAN", "program": "The DFT code and BoltzTraP2 26.3.1", "known_error": "In our tests on 28 metals, its plasma frequencies missed the measured ones by 13% in the median and were mostly too high, most of all in the magnets Fe and FeSn, at 1.7 and 2.6 times the measured."}, "notes": ["BoltzTraP2 interpolated the bands from 441 irreducible k-points. The sums over the Fermi surface are at 300 K, without spin–orbit coupling. The plasma frequency is Drude's, unscreened. All electrons are taken to have one mean free path λ, which isn't calculated. Correlations that make electrons heavier are left out."], "caution": "The crystal's structure or ground state is in some doubt; see the notes after the results.", "values": {"plasma_frequency_eV": 3.56, "rms_fermi_velocity_1e5_m_per_s": 5.2, "resistivity_times_mean_free_path_1e-16_ohm_m2": 22.0, "lowest_plasma_frequency_eV": 2.47, "highest_plasma_frequency_eV": 4.52, "resistivity_times_mean_free_path_along_best_axis_1e-16_ohm_m2": 14.3, "resistivity_times_mean_free_path_along_worst_axis_1e-16_ohm_m2": 40.5}, "structure": {"cell": {"a": 3.98, "b": 4.687, "c": 11.258}, "sites": [["Ca", "1a", 0, 0, 0], ["Ca", "1b", 0, 0.5, 0.2931], ["Ca", "1c", 0.5, 0, 0.5016], ["Ca", "1d", 0.5, 0.5, 0.7772], ["Au", "1a", 0, 0, 0.7187], ["Au", "1b", 0, 0.5, 0.5666], ["Au", "1c", 0.5, 0, 0.2268], ["Sn", "1d", 0.5, 0.5, 0.0656]], "relaxed_in": "r²SCAN", "starting_structure": "a calculated one from the Alexandria database"}, "ground_state": {"method": "r²SCAN", "program": "dft", "energy_above_hull_meV_per_atom": 38, "magnetic_order": "none"}, "notes_on_the_results": {"notes": ["The plasma frequency is 4.52 eV along a, 3.40 along b and 2.47 along c, with a root mean square of 3.56. On their own k-mesh, these sums have 0.47 states per eV and atom at the Fermi level.", "The resistivity times λ is 14.3 × 10⁻¹⁶ Ω m² along a, 24.1 along b and 40.5 along c, with a harmonic mean of 22.0.", "The remaining notes are on the crystal's structure and ground state.", "Another structure of this formula, one from Alexandria in space group R-3m, lies 16 meV per atom below the crystal."]}, "run_times": {"this_property": ["r²SCAN single point with band energies (8 atoms, 210 k-points, bands at 72 k-points): 38 s on 4 vCPUs (AMD EPYC).", "r²SCAN single point with band energies, 4 runs (8 atoms, 210 k-points): from 13 s (bands at 180 k-points) to 19 s (bands at 441 k-points) on 16 vCPUs (AMD EPYC), summing to 69 s.", "BoltzTraP2, band interpolation and Boltzmann transport, 3 runs (8 atoms): from 4 s (6 bands, 72 irreducible k-points) to 5 s (8 bands, 441 irreducible k-points) on 4 vCPUs (Intel Xeon), summing to 14 s.", "Together these used 22 vCPU-minutes."]}}